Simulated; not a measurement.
{"formula": "CaIrB", "space_group": "Cmce", "property": "plasma frequency and Fermi velocity", "method": {"name": "r²SCAN", "program": "The DFT code and BoltzTraP2 26.3.1", "known_error": "In our tests on 28 metals, its plasma frequencies missed the measured ones by 13% in the median and were mostly too high, most of all in the magnets Fe and FeSn, at 1.7 and 2.6 times the measured."}, "notes": ["BoltzTraP2 interpolated the bands from 8000 irreducible k-points. The sums over the Fermi surface are at 300 K, without spin–orbit coupling. The plasma frequency is Drude's, unscreened. All electrons are taken to have one mean free path λ, which isn't calculated. Correlations that make electrons heavier are left out."], "structure": {"cell": {"a": 8.862, "b": 7.091, "c": 6.86}, "sites": [["Ca", "8d", 0.1904, 0, 0], ["Ir", "8f", 0, 0.1428, 0.3656], ["B", "8f", 0, 0.1463, 0.666]], "relaxed_in": "r²SCAN", "starting_structure": "a calculated one from the Alexandria database"}, "values": {"plasma_frequency_eV": 2.93, "rms_fermi_velocity_1e5_m_per_s": 4.42, "resistivity_times_mean_free_path_1e-16_ohm_m2": 29.4, "lowest_plasma_frequency_eV": 1.33, "highest_plasma_frequency_eV": 3.64, "resistivity_times_mean_free_path_along_best_axis_1e-16_ohm_m2": 19.7, "resistivity_times_mean_free_path_along_worst_axis_1e-16_ohm_m2": 94.0}, "ground_state": {"method": "r²SCAN", "program": "dft", "energy_above_hull_meV_per_atom": 16, "magnetic_order": "none"}, "notes_on_the_results": {"notes": ["The plasma frequency is 3.64 eV along c, 3.28 along b and 1.33 along a, with a root mean square of 2.93. On their own k-mesh, these sums have 0.30 states per eV and atom at the Fermi level.", "The resistivity times λ is 19.7 × 10⁻¹⁶ Ω m² along c, 24.7 along b and 94.0 along a, with a harmonic mean of 29.4."]}, "run_times": {"this_property": ["r²SCAN single point with band energies, 17 runs (12 atoms, 192 k-points): from 9 s (bands at 76 k-points) to 41 s (bands at 1,334 k-points) on 16 vCPUs (AMD EPYC), summing to 7.6 min.", "BoltzTraP2, band interpolation and Boltzmann transport, 5 runs (12 atoms, 4 bands): from 4 s (76 irreducible k-points) to 52 s (2,940 irreducible k-points) on 4 vCPUs (AMD EPYC), summing to 76 s.", "BoltzTraP2, band interpolation and Boltzmann transport (12 atoms, 4 bands, 8,000 irreducible k-points): 5.3 min on 32 vCPUs (AMD EPYC).", "Together these used 4.9 vCPU-hours."]}}